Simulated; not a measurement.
{"formula": "Na2PbUS4", "space_group": "P2/m", "property": "effective masses", "method": {"name": "r²SCAN without spin–orbit coupling or phonons, as the bare bands' conductivity masses, averaged over each edge's carriers at 300 K", "program": "The DFT code and BoltzTraP2 26.3.1"}, "notes": ["A carrier's mass is the harmonic mean over directions.", "The distance to the next band is the least at one k-point, among the states within 0.1 eV of the edge.", "The moments are held in their order, which a real crystal may have lost at 300 K. Another order, even of nearly the same energy, can halve or double a heavy mass.", "Values are capped at 50 mₑ. A heavier mass is only rough, and the interpolation's noise can make it far too light.", "In reality an actinide's 5f bands are much changed by spin–orbit coupling and by correlation, which are left out, so the figures for any edge that is made of them are only a rough guide.", "The remaining notes are on the crystal's structure and ground state.", "A partly filled 5f shell has several states in r²SCAN, and a calculation can end in one that is up to 0.1 eV per atom above the lowest, with another gap and another ranking of the magnetic orders.", "The ground state's moments on uranium are the spins alone, without the orbital moments that spin–orbit coupling brings. The real moments on uranium, and their order, may be quite different, or they may vanish.", "r²SCAN puts the filled 5f levels of uranium too high and the empty ones too low, so the real gap may be much wider than r²SCAN's.", "r²SCAN can choose the wrong magnetic order, or give one to a crystal that really has none."], "caution": "Some of these results are doubtful; see the notes after them.", "structure": {"cell": {"a": 6.98, "b": 4.112, "c": 7.214, "beta": 109.6}, "sites": [["Na", "1a", 0, 0, 0], ["Na", "1f", 0, 0.5, 0.5], ["Pb", "1e", 0.5, 0.5, 0], ["U", "1g", 0.5, 0, 0.5], ["S", "2m", 0.2658, 0, 0.7262], ["S", "2n", 0.269, 0.5, 0.2729]], "relaxed_in": "r²SCAN", "starting_structure": "a calculated one from the Alexandria database"}, "values": {"electron_mass_mₑ": 4.9, "electron_masses_by_direction_mₑ": {"along b": 2.9, "along a": 3.8, "normal to the ab plane": "over 50"}, "electron_density_of_states_mass_mₑ": 4.0, "effective_density_of_conduction_states_at_300_K_per_cm3": 2e+20, "distance_to_the_next_conduction_band_of_its_spin_eV": 0.1, "hole_mass_mₑ": 2.7, "hole_masses_by_direction_mₑ": {"along b": 0.91, "along a": "over 50", "normal to the ab plane": "over 50"}, "hole_density_of_states_mass_mₑ": 5.6, "effective_density_of_valence_states_at_300_K_per_cm3": 3.3e+20, "distance_to_the_next_valence_band_of_its_spin_eV": 0.32}, "ground_state": {"method": "r²SCAN", "program": "dft", "energy_above_hull_meV_per_atom": 20, "magnetic_order": "antiferromagnetic", "kind_of_order_is_decided_in_this_method": false}, "notes_on_the_results": {"notes": ["Electrons: 2.93 mₑ along b, 3.81 along a and 500 normal to the ab plane, with a harmonic mean of 4.95. Their density-of-states mass, with all bands and valleys, is 4.04 mₑ. At the edge's own wavevector, the next band of its spin lies 0.17 eV higher. Among the states within 0.1 eV of the edge, that vertical distance falls to about 0.10 eV.", "Holes: 0.91 mₑ along b, 110 along a and 42000 normal to the ab plane, with a harmonic mean of 2.71. Their density-of-states mass, with all bands and valleys, is 5.63 mₑ. At the edge's own wavevector, the next band of its spin lies 0.43 eV lower. Among the states within 0.1 eV of the edge, that vertical distance falls to about 0.32 eV.", "The gap of these bands, 0.70 eV, is well under HSE06's, 2.32, so their edges may be other states than the real ones, or have other shapes.", "The magnetic cell is twice as large as the crystal's primitive cell. That folds the bands, so the next band can be the same one, brought from another wavevector.", "The remaining notes are on the crystal's structure and ground state.", "The magnetic order is undecided, since the lowest states are too close to rank with confidence."], "on_the_method": {"known_error": "We have no test on magnets or on bands as narrow as its electrons', whose masses depend strongly on the functional, and whose real carriers often hop as small polarons."}}, "run_times": {"this_property": ["r²SCAN single point with band energies, 5 runs (16 atoms, 120 k-points, spin-polarised): from 29 s (bands at 46 k-points) to 1.7 min (bands at 320 k-points) on 16 vCPUs, summing to 5.5 min.", "BoltzTraP2, band interpolation and Boltzmann transport (16 atoms, 10 bands, 369 irreducible k-points): 5 s on 4 vCPUs (AMD EPYC).", "Together these used 89 vCPU-minutes."]}}